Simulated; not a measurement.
{"material": "In₀.₂₅Al₀.₅₆₂₅Ga₀.₁₈₇₅N/GaN on GaN(0001)", "family": "junctions of wurtzite nitrides and oxides", "design": {"substrate": "GaN", "face": "0001", "first": "In0.25Al0.5625Ga0.1875N", "second": "GaN"}, "junction": "In₀.₂₅Al₀.₅₆₂₅Ga₀.₁₈₇₅N/GaN on GaN(0001)", "substrate": "GaN", "face": "0001", "method": "VASP 6.6.1, with our DFT code for larger cells. Each layer is strained to the substrate's lattice and relaxed in r²SCAN+rVV10. Its band edges are HSE06's, plus the shift that spin–orbit coupling gives the valence edge in r²SCAN. A superlattice of the two, relaxed in r²SCAN, lines them up. An alloy's conduction edge is the centre of its lowest unfolded valley. For the first layer, our DFT code then relaxed the small cell and several random ones of 256 atoms in r²SCAN+rVV10, under the same strain, and calculated their levels in HSE06. The random cells' mean edges take the place of the small cell's. They are lined up with that cell by the mean potential at their atoms. The two programs' energies are matched at the small cell's highest filled and lowest empty levels, and our DFT code's unfolded weights are scaled to match VASP's in the small cell. The superlattice, the spin–orbit shift and the structures that are shown are the small cell's.", "check_against_measurements": {"summary": "Against ten measured wurtzite junctions, all with GaN or ZnO as one side, changes in the barrier for holes were worse than predicting none. That comes from ScAlN on GaN, which missed a second-hand value (Jin et al., 2020, as quoted by Lonergan et al., 2026) by 0.79 eV. Our DFT code gives the same barrier within 0.01, and the cause is unchecked. Scandium was left out of these rules after that was seen. The other nine missed by 0.07 on average, where their measured barriers average only 0.11 and none is over 0.25, so they miss the bar too. Of four barriers for electrons, two came out at about half the measured value, and one at over twice it. Larger barriers are unchecked, and the gaps weren't scored.", "properties": {"barrier for electrons": {"bar": "missed, with only four measured junctions against the six needed, which were 0.18 eV off on barriers that average 0.33", "least_change_taken_as_resolved": "0.35 eV"}, "barrier for holes": {"bar": "missed, with an error in a change of 0.25 eV, or 0.09 without one junction with scandium, where predicting no change has 0.17 and the bar is half of that", "least_change_taken_as_resolved": "0.35 eV"}}, "failed": {"barrier for holes, counting one junction with scandium, which was then left out of the family": "an error in a change of 0.25 eV, against a bar of 0.09 and 0.17 for predicting no change"}}, "limits": "The atoms are at rest and the interfaces abrupt. Each layer is taken as coherent and uniform, whether or not it could be grown so. This method's gaps are mostly too small, by up to about 0.3 eV in cubic III–V compounds, 0.5 in cubic II–VI ones and 0.9 in ZnO, so it can close a narrow gap that is really open. On this polar face the layers' polarisation gives them fields. The barriers are the steps at the interfaces, without those. In the first layer, the small cell lines indium up in a chain, which tends to lift and split its top valence levels. That is why the edges are from larger cells. The splitting and the structures that are shown, the superlattice's too, have the chain, and aren't the random alloy's. The random cells' standard errors are only from the scatter between them, and their edges aren't known to have converged with their size. In the first layer, the highest level of some random cells is a tail state with little of Γ's weight, and their band itself lies lower. The line-up is the mean over two cuts of the alloy's cell, of which the first is shown. The check against measurements was made without the larger cells, so it doesn't test that step.", "definition": "A barrier is the step in energy that a carrier meets in passing from the first layer into the second, as the mean of the superlattice's two interfaces. For electrons it is the second layer's conduction edge less the first's, and for holes the first layer's valence edge less the second's.", "barriers_eV": {"HSE06": {"electrons": 0.15, "holes": -0.137}, "HSE06 with spin–orbit coupling": {"electrons": 0.15, "holes": -0.14}}, "alignment_as_calculated": "of type II, with electrons in the first layer and holes in the second, whose edges lie 3.07 eV apart, though its smaller barrier is near enough to zero for the method's error to change the type", "fields_along_0001_in_the_superlattices_layers_MV_per_cm": [-0.1, 0.7], "first_layer": {"material": "In0.25Al0.5625Ga0.1875N", "cell": "one special quasirandom structure of 32 atoms, and 12 random cells of 256 for its edges", "unstrained_a_by_Vegards_law_A": 3.227, "mean_strain_in_plane_percent": -1.39, "strain_along_growth_axis_percent": 1.28, "mean_tensile_stress_in_plane_GPa": -5.1, "mean_bond_lengths_A": {"Al–N": 1.904, "Ga–N": 1.951, "In–N": 2.098}, "band_gap_eV": {"HSE06": 3.211, "HSE06 with spin–orbit coupling": 3.213}, "standard_errors_of_the_random_cells_mean_eV": {"valence_edge": 0.027, "conduction_edge": 0.01, "gap": 0.034}, "small_cells_HSE06_valleys_above_its_own_conduction_edge_eV": {"Γ": [0.0], "U": [1.93, 1.97, 1.93], "K": [2.49], "M": [2.87, 2.85, 2.82]}, "small_cells_r2SCAN_splitting_of_top_two_valence_bands_by_strain_and_its_low_symmetry_eV": 0.156, "small_cells_own_highest_level_above_the_valence_edge_eV": 0.074, "structure_before_relaxing": {"cell_A": [[6.364, 0.0, 0.0], [-3.182, 5.511, 0.0], [0.0, 0.0, 10.48]], "symbols": ["In", "N", "Al", "N", "Al", "N", "Al", "N", "Al", "N", "In", "N", "Ga", "N", "Al", "N", "Ga", "N", "Al", "N", "In", "N", "Al", "N", "Al", "N", "Ga", "N", "In", "N", "Al", "N"], "positions_A": [[0.0, 1.837, 1.31], [0.0, 1.837, 3.275], [1.591, 0.919, 3.93], [1.591, 0.919, 0.655], [0.0, 1.837, 6.55], [0.0, 1.837, 8.515], [1.591, 0.919, 9.17], [1.591, 0.919, 5.895], [-1.591, 4.593, 1.31], [-1.591, 4.593, 3.275], [0.0, 3.674, 3.93], [0.0, 3.674, 0.655], [-1.591, 4.593, 6.55], [-1.591, 4.593, 8.515], [0.0, 3.674, 9.17], [0.0, 3.674, 5.895], [3.182, 1.837, 1.31], [3.182, 1.837, 3.275], [4.773, 0.919, 3.93], [4.773, 0.919, 0.655], [3.182, 1.837, 6.55], [3.182, 1.837, 8.515], [4.773, 0.919, 9.17], [4.773, 0.919, 5.895], [1.591, 4.593, 1.31], [1.591, 4.593, 3.275], [3.182, 3.674, 3.93], [3.182, 3.674, 0.655], [1.591, 4.593, 6.55], [1.591, 4.593, 8.515], [3.182, 3.674, 9.17], [3.182, 3.674, 5.895]]}, "structure_after_relaxing": {"cell_A": [[6.364, 0.0, 0.0], [-3.182, 5.511, 0.0], [0.0, 0.0, 10.525]], "symbols": ["In", "N", "Al", "N", "Al", "N", "Al", "N", "Al", "N", "In", "N", "Ga", "N", "Al", "N", "Ga", "N", "Al", "N", "In", "N", "Al", "N", "Al", "N", "Ga", "N", "In", "N", "Al", "N"], "positions_A": [[0.01, 1.832, 1.305], [0.011, 1.714, 3.394], [1.575, 0.896, 3.94], [1.679, 0.827, 0.552], [-0.007, 1.798, 6.603], [-0.011, 1.812, 8.578], [1.59, 0.902, 9.213], [1.474, 0.875, 5.865], [-1.588, 4.612, 1.251], [-1.659, 4.708, 3.136], [-0.013, 3.71, 3.988], [-0.014, 3.809, 0.594], [-1.614, 4.6, 6.629], [-1.62, 4.584, 8.617], [-0.02, 3.672, 9.217], [-0.083, 3.582, 6.106], [3.171, 1.812, 1.303], [3.173, 1.786, 3.308], [4.789, 0.911, 3.903], [4.68, 0.844, 0.597], [3.193, 1.845, 6.591], [3.181, 1.847, 8.734], [4.762, 0.915, 9.265], [4.904, 0.98, 5.782], [1.58, 4.607, 1.244], [1.661, 4.693, 3.149], [3.195, 3.706, 3.814], [3.186, 3.703, 0.686], [1.643, 4.605, 6.664], [1.603, 4.583, 8.784], [3.188, 3.67, 9.311], [3.296, 3.74, 5.747]]}}, "second_layer": {"material": "GaN", "cell": "four atoms", "unstrained_a_by_Vegards_law_A": 3.182, "mean_strain_in_plane_percent": 0.0, "strain_along_growth_axis_percent": -0.0, "mean_tensile_stress_in_plane_GPa": 0.0, "mean_bond_lengths_A": {"Ga–N": 1.947}, "band_gap_eV": {"HSE06": 3.224, "HSE06 with spin–orbit coupling": 3.223}, "HSE06_valleys_above_conduction_edge_eV": {"Γ": [-0.0], "U": [2.18, 2.18, 2.18], "K": [3.11], "M": [3.15, 3.15, 3.15]}, "r2SCAN_splitting_of_top_two_valence_bands_eV": 0.004, "structure_before_relaxing": {"cell_A": [[3.182, 0.0, 0.0], [-1.591, 2.756, 0.0], [0.0, 0.0, 5.181]], "symbols": ["Ga", "N", "Ga", "N"], "positions_A": [[0.0, 1.837, 1.295], [0.0, 1.837, 3.238], [1.591, 0.919, 3.886], [1.591, 0.919, 0.648]]}, "structure_after_relaxing": {"cell_A": [[3.182, 0.0, 0.0], [-1.591, 2.756, 0.0], [0.0, 0.0, 5.181]], "symbols": ["Ga", "N", "Ga", "N"], "positions_A": [[0.0, 1.837, 1.291], [0.0, 1.837, 3.243], [1.591, 0.919, 3.881], [1.591, 0.919, 0.652]]}}, "superlattice_before_relaxing": {"cell_A": [[6.364, 0.0, 0.0], [-3.182, 5.511, 0.0], [0.0, 0.0, 31.33]], "symbols": ["In", "N", "Al", "N", "Al", "N", "Al", "N", "Al", "N", "In", "N", "Ga", "N", "Al", "N", "Ga", "N", "Al", "N", "In", "N", "Al", "N", "Al", "N", "Ga", "N", "In", "N", "Al", "N", "In", "N", "Al", "N", "Al", "N", "In", "N", "Ga", "N", "Al", "N", "Al", "N", "Ga", "N", "Ga", "N", "Ga", "N", "Ga", "N", "Ga", "N", "Ga", "N", "Ga", "N", "Ga", "N", "Ga", "N", "Ga", "N", "Ga", "N", "Ga", "N", "Ga", "N", "Ga", "N", "Ga", "N", "Ga", "N", "Ga", "N", "Ga", "N", "Ga", "N", "Ga", "N", "Ga", "N", "Ga", "N", "Ga", "N", "Ga", "N", "Ga", "N"], "positions_A": [[0.01, 1.832, 1.305], [0.011, 1.714, 3.394], [1.575, 0.896, 3.94], [1.679, 0.827, 0.552], [-0.007, 1.798, 6.603], [-0.011, 1.812, 8.578], [1.59, 0.902, 9.213], [1.474, 0.875, 5.865], [-1.588, 4.612, 1.251], [-1.659, 4.708, 3.136], [-0.013, 3.71, 3.988], [-0.014, 3.809, 0.594], [-1.614, 4.6, 6.629], [-1.62, 4.584, 8.617], [-0.02, 3.672, 9.217], [-0.083, 3.582, 6.106], [3.171, 1.812, 1.303], [3.173, 1.786, 3.308], [4.789, 0.911, 3.903], [4.68, 0.844, 0.597], [3.193, 1.845, 6.591], [3.181, 1.847, 8.734], [4.762, 0.915, 9.265], [4.904, 0.98, 5.782], [1.58, 4.607, 1.244], [1.661, 4.693, 3.149], [3.195, 3.706, 3.814], [3.186, 3.703, 0.686], [1.643, 4.605, 6.664], [1.603, 4.583, 8.784], [3.188, 3.67, 9.311], [3.296, 3.74, 5.747], [0.01, 1.832, 11.83], [0.011, 1.714, 13.919], [1.575, 0.896, 14.465], [1.679, 0.827, 11.077], [-1.588, 4.612, 11.776], [-1.659, 4.708, 13.661], [-0.013, 3.71, 14.512], [-0.014, 3.809, 11.119], [3.171, 1.812, 11.828], [3.173, 1.786, 13.833], [4.789, 0.911, 14.428], [4.68, 0.844, 11.122], [1.58, 4.607, 11.769], [1.661, 4.693, 13.674], [3.195, 3.706, 14.339], [3.186, 3.703, 11.21], [0.0, 1.837, 17.078], [-0.0, 1.837, 19.03], [1.591, 0.919, 19.668], [1.591, 0.919, 16.439], [0.0, 1.837, 22.259], [-0.0, 1.837, 24.211], [1.591, 0.919, 24.849], [1.591, 0.919, 21.62], [0.0, 1.837, 27.44], [-0.0, 1.837, 29.392], [1.591, 0.919, 30.03], [1.591, 0.919, 26.801], [-1.591, 4.593, 17.078], [-1.591, 4.593, 19.03], [-0.0, 3.674, 19.668], [0.0, 3.674, 16.439], [-1.591, 4.593, 22.259], [-1.591, 4.593, 24.211], [-0.0, 3.674, 24.849], [0.0, 3.674, 21.62], [-1.591, 4.593, 27.44], [-1.591, 4.593, 29.392], [-0.0, 3.674, 30.03], [0.0, 3.674, 26.801], [3.182, 1.837, 17.078], [3.182, 1.837, 19.03], [4.773, 0.919, 19.668], [4.773, 0.919, 16.439], [3.182, 1.837, 22.259], [3.182, 1.837, 24.211], [4.773, 0.919, 24.849], [4.773, 0.919, 21.62], [3.182, 1.837, 27.44], [3.182, 1.837, 29.392], [4.773, 0.919, 30.03], [4.773, 0.919, 26.801], [1.591, 4.593, 17.078], [1.591, 4.593, 19.03], [3.182, 3.674, 19.668], [3.182, 3.674, 16.439], [1.591, 4.593, 22.259], [1.591, 4.593, 24.211], [3.182, 3.674, 24.849], [3.182, 3.674, 21.62], [1.591, 4.593, 27.44], [1.591, 4.593, 29.392], [3.182, 3.674, 30.03], [3.182, 3.674, 26.801]]}, "superlattice_after_relaxing": {"cell_A": [[6.364, 0.0, 0.0], [-3.182, 5.511, 0.0], [0.0, 0.0, 31.33]], "symbols": ["In", "N", "Al", "N", "Al", "N", "Al", "N", "Al", "N", "In", "N", "Ga", "N", "Al", "N", "Ga", "N", "Al", "N", "In", "N", "Al", "N", "Al", "N", "Ga", "N", "In", "N", "Al", "N", "In", "N", "Al", "N", "Al", "N", "In", "N", "Ga", "N", "Al", "N", "Al", "N", "Ga", "N", "Ga", "N", "Ga", "N", "Ga", "N", "Ga", "N", "Ga", "N", "Ga", "N", "Ga", "N", "Ga", "N", "Ga", "N", "Ga", "N", "Ga", "N", "Ga", "N", "Ga", "N", "Ga", "N", "Ga", "N", "Ga", "N", "Ga", "N", "Ga", "N", "Ga", "N", "Ga", "N", "Ga", "N", "Ga", "N", "Ga", "N", "Ga", "N"], "positions_A": [[0.015, 1.842, 1.304], [0.018, 1.723, 3.403], [1.579, 0.907, 3.952], [1.703, 0.846, 0.597], [-0.003, 1.803, 6.617], [-0.012, 1.811, 8.592], [1.585, 0.9, 9.228], [1.477, 0.88, 5.879], [-1.581, 4.627, 1.27], [-1.656, 4.717, 3.156], [-0.007, 3.718, 3.997], [0.01, 3.837, 0.661], [-1.609, 4.605, 6.646], [-1.62, 4.583, 8.634], [-0.023, 3.669, 9.235], [-0.08, 3.586, 6.118], [3.187, 1.831, 1.325], [3.184, 1.798, 3.332], [4.8, 0.925, 3.926], [4.681, 0.845, 0.611], [3.194, 1.846, 6.605], [3.178, 1.843, 8.748], [4.76, 0.913, 9.271], [4.909, 0.985, 5.804], [1.598, 4.624, 1.284], [1.674, 4.707, 3.182], [3.204, 3.716, 3.841], [3.189, 3.72, 0.703], [1.643, 4.61, 6.679], [1.598, 4.58, 8.799], [3.186, 3.667, 9.315], [3.3, 3.745, 5.773], [-0.001, 1.819, 11.854], [-0.009, 1.691, 13.955], [1.585, 0.892, 14.453], [1.67, 0.821, 11.094], [-1.603, 4.602, 11.787], [-1.688, 4.692, 13.677], [-0.01, 3.71, 14.475], [-0.022, 3.798, 11.14], [3.168, 1.812, 11.824], [3.169, 1.784, 13.823], [4.758, 0.889, 14.444], [4.675, 0.838, 11.126], [1.58, 4.601, 11.766], [1.666, 4.687, 13.665], [3.169, 3.688, 14.378], [3.181, 3.697, 11.208], [-0.008, 1.785, 17.048], [-0.005, 1.808, 19.005], [1.59, 0.91, 19.654], [1.594, 0.884, 16.355], [-0.002, 1.834, 22.242], [0.001, 1.84, 24.195], [1.589, 0.922, 24.84], [1.592, 0.916, 21.605], [0.003, 1.851, 27.448], [0.004, 1.859, 29.414], [1.618, 0.927, 30.001], [1.59, 0.93, 26.795], [-1.618, 4.584, 17.083], [-1.608, 4.585, 19.027], [-0.004, 3.657, 19.629], [-0.007, 3.659, 16.58], [-1.589, 4.588, 22.24], [-1.588, 4.597, 24.194], [0.001, 3.676, 24.838], [-0.002, 3.667, 21.591], [-1.591, 4.599, 27.425], [-1.592, 4.6, 29.373], [0.007, 3.714, 30.034], [0.003, 3.682, 26.791], [3.175, 1.819, 17.018], [3.178, 1.826, 18.986], [4.766, 0.91, 19.655], [4.755, 0.884, 16.35], [3.18, 1.832, 22.253], [3.183, 1.838, 24.203], [4.776, 0.922, 24.839], [4.768, 0.916, 21.606], [3.186, 1.855, 27.419], [3.189, 1.866, 29.365], [4.758, 0.926, 30.009], [4.78, 0.929, 26.794], [1.604, 4.585, 17.083], [1.599, 4.586, 19.027], [3.178, 3.656, 19.663], [3.174, 3.665, 16.365], [1.586, 4.588, 22.24], [1.59, 4.597, 24.194], [3.183, 3.679, 24.829], [3.18, 3.666, 21.612], [1.598, 4.6, 27.425], [1.604, 4.601, 29.374], [3.188, 3.688, 30.047], [3.185, 3.687, 26.777]]}, "run_times": ["r²SCAN+rVV10 relaxation of the 32-atom cell in our DFT code (32 atoms): 21 s on 16 vCPUs (Intel Xeon).", "HSE06 levels of the 32-atom cell in our DFT code (32 atoms): 46 s on 16 vCPUs (AMD EPYC).", "r²SCAN+rVV10 relaxation of a random cell of 256 atoms in our DFT code, 12 runs (256 atoms): 111 to 361 s each on 32 vCPUs (AMD EPYC, Intel Xeon).", "HSE06 levels of a random cell of 256 atoms in our DFT code, 6 runs (256 atoms): 114 to 186 s each on 32 vCPUs (AMD EPYC, Intel Xeon).", "HSE06 levels of a random cell of 256 atoms in our DFT code, 6 runs (256 atoms): 14 to 17 s each on one H100."]}